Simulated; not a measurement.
{"formula": "C26H22O10", "space_group": "P-1", "property": "orbital make-up of the electronic states", "method": {"name": "r²SCAN+rVV10, with Löwdin's projections of the states", "program": "our DFT code", "known_error": "In our tests on 61 crystals, our DFT code and VASP agreed within 0.05 eV on a centre and 1 point on a share nine times in ten, but another choice of orbitals often changes a share by 10 to 60% of itself, and typically moves a centre by 0.1 eV, or by 0.3 for an early metal's d and 0.7 for a metal's p."}, "notes": ["Our DFT code projects the states on free atoms' orbitals, made orthogonal by Löwdin's method, and our own script averages over energy, so counts and shares are approximate.", "A shell's centre is the mean energy of the middle 80% of its filled states, over all its element's atoms, and its marks are the means around their 10% and 90% points. Its count includes its share of the bonds, so a formally empty shell has one too.", "What a shell has below the lowest energy that is counted, as in the 2s bands of N, O and F, is left out, so its count can be short.", "Energies are from the valence-band top, and states are counted down to −12 eV. A shell may have gaps between its marks, so its centre is a mean and needn't be a level. Weight in a distant band can pull a mark far out, and the centre too.", "The shares of the highest filled and the lowest empty state are means over any states that are degenerate with them. Those within 0.3 eV can differ, since a flatter band nearby can outweigh that state.", "The rest of the states lies in shells that aren't named, such as most elements' outer s, or in no orbital, as between the atoms.", "The remaining notes are on the crystal's structure and ground state.", "In a crystal of molecules, the gap in r²SCAN+rVV10 was typically 35 to 45% narrower than by G₀W₀ in our tests."], "values": {"filled_shells": {"C 2p": {"electrons_per_atom": 2.6, "centre_eV": -4.65, "lower_mark_eV": -9.1, "upper_mark_eV": -0.8}, "H 1s": {"electrons_per_atom": 0.6, "centre_eV": -5.56, "lower_mark_eV": -9.9, "upper_mark_eV": -2.7}, "O 2p": {"electrons_per_atom": 4.6, "centre_eV": -4.02, "lower_mark_eV": -8.3, "upper_mark_eV": -1.0}}, "shares_within_0.3_eV_of_the_valence_band_top_percent": {"O 2p": 62, "C 2p": 33, "H 1s": 1, "the rest": 4}, "shares_within_0.3_eV_of_the_conduction_band_bottom_percent": {"C 2p": 74, "O 2p": 22, "the rest": 4}, "shares_of_the_highest_filled_state_percent": {"O 2p": 54, "C 2p": 42, "H 1s": 1, "the rest": 3}, "shares_of_the_lowest_empty_state_percent": {"C 2p": 75, "O 2p": 20, "the rest": 4}}, "structure": {"cell": {"a": 5.47, "b": 9.618, "c": 11.114, "alpha": 78.72, "beta": 77.08, "gamma": 81.35}, "sites": [["C", "2i", 0.0082, 0.3709, 0.0808], ["C", "2i", 0.0843, 0.0059, 0.6955], ["C", "2i", 0.1124, 0.1941, 0.8049], ["C", "2i", 0.1219, 0.6117, 0.0159], ["C", "2i", 0.1304, 0.8228, 0.1244], ["C", "2i", 0.1307, 0.4808, 0.0971], ["C", "2i", 0.1585, 0.0106, 0.2348], ["C", "2i", 0.1715, 0.6644, 0.4553], ["C", "2i", 0.2189, 0.1082, 0.7154], ["C", "2i", 0.2474, 0.7372, 0.0249], ["C", "2i", 0.2646, 0.9259, 0.1447], ["C", "2i", 0.2839, 0.4543, 0.1951], ["C", "2i", 0.3185, 0.6337, 0.5568], ["H", "2i", 0.0204, 0.2693, 0.1426], ["H", "2i", -0.0081, 0.7255, 0.4879], ["H", "2i", 0.1308, 0.5673, 0.4311], ["H", "2i", 0.1694, 0.9388, 0.6258], ["H", "2i", 0.2192, 0.2723, 0.8216], ["H", "2i", 0.2651, 0.0898, 0.2495], ["H", "2i", 0.2712, 0.7299, 0.3731], ["H", "2i", 0.3696, 0.3207, 0.3358], ["H", "2i", 0.4064, 0.1214, 0.6601], ["H", "2i", 0.3973, 0.4961, 0.6968], ["H", "2i", 0.4531, 0.9378, 0.0903], ["O", "2i", 0.238, 0.3415, 0.2806], ["O", "2i", 0.2984, 0.5077, 0.628], ["O", "2i", 0.4418, 0.5337, 0.1944], ["O", "2i", 0.4304, 0.7708, 0.9446], ["O", "2i", 0.4465, 0.7207, 0.5734]], "relaxed_in": "r²SCAN+rVV10", "starting_structure": "a measured one from the Crystallography Open Database"}, "ground_state": {"method": "r²SCAN+rVV10", "program": "our DFT code", "energy_above_hull_meV_per_atom": 191, "magnetic_order": "none"}, "notes_on_the_results": {"notes": ["The remaining notes are on the crystal's structure and ground state.", "Its volume ends 9% smaller than in the measured structure from which it began. The calculation leaves out thermal and zero-point expansion."]}, "run_times": {"this_property": ["Our DFT code, r²SCAN+rVV10 single point with density of states (58 atoms, 45 k-points, 396-point k-mesh for the density of states): 83 s on 16 vCPUs (AMD EPYC)."]}}